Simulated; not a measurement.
{"material": "amorphous Ti₀.₇Ga₀.₃O₁.₈₅ on Ge", "family": "amorphous insulators on silicon, germanium and other cubic channels", "design": {"channel": "Ge", "host": "Ti", "guest": "Ga", "share": 0.3, "nitrogen": 0}, "what": "one cell of amorphous Ti₀.₇Ga₀.₃O₁.₈₅", "formula": "Ga12Ti28O74", "method": "Quenched from the melt with the learned potential PET-MAD, which also gave the vibrations, and relaxed with its cell in r²SCAN (our DFT code). The gap with vibrations is from one snapshot, so its difference from the gap at rest is noisy. A gap is at Γ. It passes over one filled level for every 20 anions, and up to as many empty ones that are spread over fewer than ten atoms. The number of empty levels that are passed over is 2 in r²SCAN, 0 in HSE06, and in dielectric-dependent PBE0 0 at rest and 2 in the snapshot. So those four gaps may not all end on the same level. With no empty level passed over in each, and the same filled ones, the gaps would be 3.29, 4.54, 5.07 and 4.76 eV. Our DFT code is version 0.2.0, and VASP is version 6.6.1, in our patched build r10. PET-MAD gives forces in two ways, as the gradient of its energy and by a quicker direct prediction, which needn't agree with it. This cell was quenched with the gradient, and the glasses in the method's own check against measurements with the direct forces. The optical permittivity is from r²SCAN in VASP.", "check_against_measurements": {"summary": "This method failed its check, against internal photoemission from one group on 12 channels and photoemission from seven groups on silicon. Between channels, a change in the insulator's conduction edge over the channel's valence edge was 0.68 eV off (root mean square), where 0.5 was allowed and predicting no change gives 0.70. A change of insulator was 0.69 eV off for electrons, against 0.64, and 0.87 for holes, against 0.92. Without silica, both were about twice as far off as predicting no change. Against internal photoemission, the conduction edges of insulators other than silica lay 0.5 eV too low on silicon, on average, and 0.5 eV too high on germanium. Barriers for holes were 0.7 eV too high on average, and Al₂O₃'s and HfO₂'s on silicon 0.9 to 2.3 eV too high. Nine of the alloy channels weren't compared, SiGe among them. The channel's gap, which the barrier for electrons subtracts, is unchecked, as are the density, the permittivity and the bonds.", "properties": {}}, "caveats": ["By our own rule, a cell is partly crystallised if its cations' strongest Bragg peak is over half a perfect crystal's. Glassy ones have 0.15 to 0.4 of it, and some lie between.", "The hybrid's gaps of these glasses can miss those of real films by about 2 eV either way. Silica's is 9.9 eV against a measured 8.9 (Afanas'ev and Stesmans, 2000)."], "quench_ps": 13.8, "partly_crystallised": false, "density_g_cm3": 3.874, "optical_permittivity_zz": 4.415, "gap_ev": {"r2scan": 3.385, "hse06": 4.536, "dielectric_dependent_pbe0": 5.069, "dielectric_dependent_pbe0_with_vibrations": 4.937}, "cations": {"Ga": {"anions_around": 4.417, "median_bond_angstrom": 1.864}, "Ti": {"anions_around": 5.357, "median_bond_angstrom": 1.925}}, "largest_force_left_ev_angstrom": 0.02, "structure_from_learned_potential": {"lattice_angstrom": [[11.366, 0.0, 0.0], [0.0, 11.366, 0.0], [0.0, 0.0, 11.366]], "sites_fractional": [["O", 0.2586, 0.776, 0.9146], ["O", 0.2257, 0.2965, 0.5868], ["O", 0.9022, 0.0339, 0.9771], ["O", 0.6402, 0.3321, 0.5325], ["Ti", 0.5528, 0.7246, 0.6922], ["Ti", 0.7584, 0.5726, 0.085], ["Ga", 0.9277, 0.0992, 0.6345], ["Ti", 0.9917, 0.802, 0.2302], ["O", 0.2365, 0.7954, 0.4627], ["O", 0.3985, 0.2569, 0.4159], ["O", 0.9532, 0.2462, 0.0917], ["Ti", 0.5505, 0.3791, 0.1212], ["O", 0.7505, 0.8994, 0.1187], ["O", 0.4943, 0.6268, 0.8092], ["O", 0.0284, 0.3902, 0.7079], ["Ti", 0.4507, 0.0092, 0.8651], ["Ga", 0.9631, 0.5048, 0.6147], ["O", 0.5863, 0.5967, 0.5976], ["O", 0.2444, 0.4401, 0.3842], ["Ga", 0.0303, 0.1274, 0.0002], ["O", 0.4014, 0.0653, 0.2129], ["Ti", 0.7592, 0.3576, 0.6339], ["O", 0.105, 0.9577, 0.5338], ["Ti", 0.1371, 0.2853, 0.7246], ["O", 0.1256, 0.6029, 0.9053], ["O", 0.0626, 0.2288, 0.4346], ["Ti", 0.737, 0.0854, 0.4346], ["O", 0.3647, 0.5335, 0.9576], ["O", 0.3402, 0.9772, 0.9768], ["O", 0.2386, 0.112, 0.3659], ["O", 0.1213, 0.2081, 0.8934], ["O", 0.4118, 0.3921, 0.2021], ["O", 0.2917, 0.8538, 0.1691], ["Ti", 0.55, 0.3248, 0.4018], ["O", 0.5852, 0.1429, 0.4014], ["O", 0.5389, 0.3066, 0.9773], ["O", 0.7306, 0.1562, 0.0969], ["O", 0.8221, 0.2171, 0.6532], ["O", 0.8115, 0.208, 0.3338], ["Ti", 0.7643, 0.8395, 0.5111], ["Ti", 0.5102, 0.633, 0.9746], ["Ti", 0.553, 0.2673, 0.8248], ["O", 0.7417, 0.4089, 0.1011], ["Ti", 0.0691, 0.0488, 0.4125], ["O", 0.0926, 0.7258, 0.3233], ["O", 0.9135, 0.8006, 0.5243], ["O", 0.928, 0.7512, 0.8794], ["O", 0.6991, 0.7956, 0.6571], ["Ti", 0.1939, 0.8835, 0.0055], ["O", 0.504, 0.4861, 0.3987], ["Ti", 0.4441, 0.9105, 0.1202], ["Ti", 0.9828, 0.6425, 0.981], ["Ti", 0.3669, 0.4882, 0.7932], ["O", 0.0964, 0.9479, 0.8789], ["O", 0.9003, 0.6521, 0.1234], ["O", 0.7295, 0.9488, 0.369], ["O", 0.6869, 0.6674, 0.1924], ["Ti", 0.7949, 0.2712, 0.1765], ["Ga", 0.7638, 0.51, 0.8382], ["O", 0.6958, 0.3656, 0.7946], ["Ti", 0.2506, 0.1402, 0.1791], ["Ti", 0.2247, 0.2849, 0.4299], ["O", 0.0706, 0.7923, 0.0751], ["Ga", 0.3348, 0.879, 0.5634], ["O", 0.5558, 0.999, 0.0005], ["O", 0.8758, 0.4063, 0.5142], ["O", 0.9302, 0.3927, 0.2654], ["Ti", 0.4236, 0.0921, 0.3735], ["O", 0.2544, 0.3672, 0.824], ["O", 0.164, 0.2758, 0.2349], ["O", 0.4709, 0.3769, 0.7406], ["Ti", 0.9219, 0.9112, 0.8629], ["Ga", 0.1365, 0.9672, 0.71], ["O", 0.654, 0.7414, 0.4197], ["O", 0.6044, 0.113, 0.7927], ["Ga", 0.6653, 0.9671, 0.732], ["O", 0.1207, 0.7923, 0.6833], ["O", 0.2987, 0.9555, 0.701], ["O", 0.3992, 0.1643, 0.8368], ["O", 0.313, 0.2326, 0.0711], ["Ti", 0.5261, 0.6482, 0.459], ["Ga", 0.2803, 0.2357, 0.9195], ["Ti", 0.7243, 0.0092, 0.0159], ["Ga", 0.9257, 0.3047, 0.4028], ["Ga", 0.1946, 0.6954, 0.7878], ["Ti", 0.0781, 0.7621, 0.5208], ["O", 0.6816, 0.6145, 0.9371], ["O", 0.5422, 0.877, 0.2345], ["O", 0.4206, 0.9757, 0.469], ["O", 0.4498, 0.7589, 0.5734], ["Ga", 0.2268, 0.5665, 0.0366], ["O", 0.3956, 0.6684, 0.3545], ["O", 0.0793, 0.1317, 0.6854], ["Ti", 0.0486, 0.3587, 0.1649], ["O", 0.033, 0.9559, 0.2907], ["O", 0.1447, 0.0547, 0.0943], ["O", 0.7516, 0.9313, 0.8664], ["O", 0.5543, 0.534, 0.0976], ["O", 0.9302, 0.96, 0.7149], ["Ga", 0.2593, 0.749, 0.2954], ["O", 0.2758, 0.6076, 0.1858], ["O", 0.9106, 0.072, 0.4763], ["O", 0.5214, 0.8909, 0.7692], ["O", 0.6275, 0.3184, 0.2578], ["Ti", 0.3574, 0.5093, 0.2968], ["O", 0.2822, 0.5864, 0.7073], ["O", 0.4816, 0.7715, 0.0297], ["Ti", 0.6975, 0.8122, 0.2517], ["O", 0.8809, 0.5202, 0.9484], ["O", 0.8541, 0.7882, 0.3019], ["O", 0.8181, 0.5217, 0.688], ["O", 0.0963, 0.4815, 0.0819], ["O", 0.0588, 0.6094, 0.5499], ["O", 0.7216, 0.0006, 0.5818]]}, "structure_after_r2scan": {"lattice_angstrom": [[11.44, 0.006, 0.159], [0.006, 11.167, -0.18], [0.159, -0.18, 11.282]], "sites_fractional": [["O", 0.2594, 0.7862, 0.9075], ["O", 0.2053, 0.3199, 0.5839], ["O", 0.8981, 0.0351, 0.9775], ["O", 0.6308, 0.3493, 0.5304], ["Ti", 0.553, 0.7184, 0.6907], ["Ti", 0.7726, 0.5705, 0.0931], ["Ga", 0.923, 0.1, 0.6248], ["Ti", 0.9881, 0.7953, 0.2351], ["O", 0.2375, 0.782, 0.4634], ["O", 0.3938, 0.2541, 0.4452], ["O", 0.9547, 0.2444, 0.0905], ["Ti", 0.5594, 0.3687, 0.1322], ["O", 0.7576, 0.8929, 0.1183], ["O", 0.5043, 0.6214, 0.8169], ["O", 0.0084, 0.396, 0.7227], ["Ti", 0.4602, 0.0094, 0.874], ["Ga", 0.9548, 0.5127, 0.6255], ["O", 0.5794, 0.5927, 0.59], ["O", 0.2637, 0.4441, 0.3739], ["Ga", 0.0349, 0.1211, 0.9921], ["O", 0.4034, 0.0731, 0.2073], ["Ti", 0.7515, 0.3653, 0.6232], ["O", 0.1118, 0.9583, 0.5273], ["Ti", 0.1256, 0.2962, 0.7257], ["O", 0.1308, 0.6041, 0.8989], ["O", 0.0592, 0.228, 0.4331], ["Ti", 0.7327, 0.0943, 0.4424], ["O", 0.3625, 0.5287, 0.9521], ["O", 0.3445, 0.9806, 0.9871], ["O", 0.2404, 0.1219, 0.3569], ["O", 0.1226, 0.2145, 0.8912], ["O", 0.4375, 0.3414, 0.2403], ["O", 0.2892, 0.8534, 0.1722], ["Ti", 0.5412, 0.3264, 0.398], ["O", 0.5817, 0.147, 0.4016], ["O", 0.5489, 0.3059, 0.9811], ["O", 0.7284, 0.1544, 0.1045], ["O", 0.8068, 0.2117, 0.6058], ["O", 0.818, 0.2046, 0.338], ["Ti", 0.774, 0.8393, 0.4951], ["Ti", 0.5074, 0.6202, 0.9866], ["Ti", 0.5583, 0.2617, 0.8262], ["O", 0.7392, 0.4091, 0.1036], ["Ti", 0.0692, 0.047, 0.4071], ["O", 0.0884, 0.7197, 0.3251], ["O", 0.9174, 0.7928, 0.5284], ["O", 0.9341, 0.7499, 0.8801], ["O", 0.6959, 0.792, 0.6506], ["Ti", 0.1953, 0.8888, 0.0096], ["O", 0.5059, 0.4931, 0.3928], ["Ti", 0.4403, 0.912, 0.1248], ["Ti", 0.9911, 0.646, 0.9823], ["Ti", 0.3749, 0.4901, 0.7853], ["O", 0.0932, 0.9601, 0.885], ["O", 0.9079, 0.6562, 0.1316], ["O", 0.7228, 0.9572, 0.3664], ["O", 0.6788, 0.6638, 0.1862], ["Ti", 0.7977, 0.2708, 0.1846], ["Ga", 0.7643, 0.4988, 0.8467], ["O", 0.7058, 0.3518, 0.7912], ["Ti", 0.2571, 0.1532, 0.1726], ["Ti", 0.226, 0.2938, 0.4275], ["O", 0.0747, 0.7892, 0.0763], ["Ga", 0.3302, 0.878, 0.5614], ["O", 0.5597, 0.9955, 0.0064], ["O", 0.8739, 0.419, 0.5137], ["O", 0.9267, 0.3966, 0.2658], ["Ti", 0.4189, 0.0956, 0.3736], ["O", 0.255, 0.3722, 0.8134], ["O", 0.1616, 0.2864, 0.2354], ["O", 0.4803, 0.3727, 0.742], ["Ti", 0.9209, 0.911, 0.8597], ["Ga", 0.131, 0.9743, 0.708], ["O", 0.6518, 0.7441, 0.4152], ["O", 0.6118, 0.1046, 0.7974], ["Ga", 0.6687, 0.9529, 0.7306], ["O", 0.117, 0.7951, 0.6861], ["O", 0.2916, 0.9622, 0.6975], ["O", 0.4067, 0.1649, 0.8404], ["O", 0.3089, 0.2536, 0.064], ["Ti", 0.5221, 0.6548, 0.4536], ["Ga", 0.2805, 0.2431, 0.91], ["Ti", 0.7266, 0.006, 0.0197], ["Ga", 0.9273, 0.309, 0.4049], ["Ga", 0.1996, 0.6991, 0.7813], ["Ti", 0.0793, 0.756, 0.5224], ["O", 0.6735, 0.5895, 0.9574], ["O", 0.5419, 0.8809, 0.2363], ["O", 0.4096, 0.9715, 0.4572], ["O", 0.4503, 0.7634, 0.5731], ["Ga", 0.2238, 0.5611, 0.0309], ["O", 0.4012, 0.6702, 0.3401], ["O", 0.0696, 0.1404, 0.6819], ["Ti", 0.0464, 0.3614, 0.1623], ["O", 0.0359, 0.9506, 0.281], ["O", 0.1483, 0.0635, 0.0942], ["O", 0.753, 0.9232, 0.8665], ["O", 0.505, 0.5201, 0.1279], ["O", 0.9332, 0.9648, 0.7133], ["Ga", 0.2572, 0.7405, 0.2934], ["O", 0.2741, 0.5985, 0.1811], ["O", 0.9135, 0.051, 0.4681], ["O", 0.519, 0.8873, 0.7747], ["O", 0.6486, 0.3261, 0.2693], ["Ti", 0.3775, 0.5056, 0.2779], ["O", 0.2975, 0.594, 0.7002], ["O", 0.4786, 0.7645, 0.035], ["Ti", 0.6921, 0.816, 0.2503], ["O", 0.8836, 0.5243, 0.9498], ["O", 0.8468, 0.7909, 0.3163], ["O", 0.806, 0.5304, 0.6939], ["O", 0.0876, 0.4868, 0.0756], ["O", 0.0638, 0.602, 0.5572], ["O", 0.7251, 0.9947, 0.5809]]}, "run_times": ["r²SCAN and HSE06 on the channel's crystal in our DFT code (8 atoms): 44 s on 16 vCPUs (Intel Xeon).", "melt and quench of the insulator on the channel with PET-MAD, 10 runs (238 atoms): 566 to 1,295 s each on 16 vCPUs (AMD EPYC, Intel Xeon).", "r²SCAN relaxation of the stack in our DFT code, 10 runs (238 atoms): 259 to 863 s each on 16 vCPUs (AMD EPYC, Intel Xeon).", "melt, quench and vibrations of the glass with PET-MAD, on its energy's gradient, 6 runs (114 atoms): 4,845 to 5,196 s each on 4 vCPUs (AMD EPYC).", "r²SCAN relaxation of the glass in our DFT code, 6 runs (114 atoms): 196 to 610 s each on 16 vCPUs (AMD EPYC).", "levels of the glass in our DFT code, once with HSE06 and twice with dielectric-dependent PBE0, 6 runs (114 atoms): 370 to 831 s each on 16 vCPUs (AMD EPYC, Intel Xeon)."]}